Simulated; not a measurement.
{"property": "core-level binding energies and their shifts (XPS)", "surface": "hydroxylated monoclinic HfO₂(001), with 7.6 bridging OH per nm²", "species": "What this step leaves on the surface.", "step": "Later ligand exchange, on hydroxylated monoclinic HfO₂(001), with 7.6 bridging OH per nm²: first MoO₂Cl₂ binds at O–H and loses Cl as HCl; and in this step the grafted group loses Cl as HCl to another O–H", "equation": "O–H* + O–MoO₂Cl* → (O)₂MoO₂* + HCl", "notation": "A star marks what is bound to the surface. The atoms before a grafted atom count the surface's hydrogens that its ligands have taken, and it may be bonded to more.", "molecules": ["MoO₂Cl₂, dichlorodioxomolybdenum", "HCl, hydrogen chloride"], "structure_from": "r²SCAN+rVV10 in our DFT code relaxed it, after a search with a learned potential. In that functional the step's energy is +1.33 eV, where a negative one is downhill. That doesn't show that the step occurs, and the product may have lower forms.", "series": ["Core levels after a step on several surfaces: first MoO₂Cl₂ binds at X–H and loses Cl as HCl; and in this step the grafted group loses Cl as HCl to another X–H, changing the surface", "Core levels after a step on hydroxylated monoclinic HfO₂(001), with 7.6 bridging OH per nm²: MoO₂Cl₂ loses one Cl after another, the first as it arrives from the gas, changing the number of ligands already lost"], "slab": "The slab was cut from the bulk crystal, with 4 trilayers, of which the lowest is held. Water was split on it, at places that were sought with the learned potential PET-MAD and ranked in r²SCAN+rVV10. Its back has the same ending, which is held too. Here its cell has 74 O, 32 Hf, 14 H and Mo in all, on 1.06 nm², which makes 0.95 of the added species per nm².", "definition": "A binding energy is the energy that takes one electron out of that atom's core shell, with the other electrons relaxed and the nuclei held, as in the main line of an X-ray photoelectron spectrum (XPS). It counts from the clean face's vacuum level, with the substrate's own lines held where they are on the clean face, as spectra are aligned in practice. A measured spectrum counts from the sample's Fermi level, and so lies several eV lower, so it's the distances between the lines here, the substrate's included, that compare with one. A shift is this line less the other, so that a positive one is a higher binding energy. Its initial-state part is the change in the depth of the shell's Kohn–Sham level without a hole, and its final-state part is the rest, which is negative where the hole is better screened. Satellites, multiplets and vibrations are left out.", "method": "Plane-wave PAW DFT in VASP 6.6.1, in r²SCAN, HSE06 and PBEsol, all on that one structure, with a cutoff of 450 eV, real-space projectors, Gaussian smearing of 0.05 eV, the Γ point, and the Coulomb kernel cut off across the vacuum. The PAW files are O, Hf_sv_GW, H and Mo_sv. Each energy is the difference of two self-consistent total energies, with and without the hole (ΔSCF). The hole is spherical and has no spin, and the rest of the core is frozen. The runs have no spin. The electron leaves the slab. Our own classical correction turns the thin slab, with a hole in every cell, into a thick solid with one hole. It treats the hole as a charge in a layered dielectric (after Komsa and Pasquarello, Phys. Rev. Lett. 110, 095505, 2013), whose permittivity is the slab's own answer to a field in r²SCAN. With a hole the bands' fillings are held, with few or no empty bands, so VASP's warnings of too few bands and of their order are expected. The energy is minimised until a step gains under 3 meV, or for at most 16 steps (twice, if those still gain over 30), in PBEsol from the ground state's orbitals, and then in each other functional from the last one's. That aims at the state which grows out of the ground state, though where the hole pulls an empty level down, electrons can drift into it. Charges are Bader's, from critic2, and count the hole's own. They're only a rough guide to a shift, since a hole makes its atom's basin swell, and the border between two atoms of one element moves easily. So a species' gain of Bader electrons overstates what the hole draws from the slab, most of all where its atom is bonded to the surface. A bond here is a distance within about 0.4 Å of the sum of two covalent radii.", "scale": "", "known_errors": "Our lab check was on OH, water and small molecules on oxides, half of them on TiO₂. r²SCAN missed 14 measured shifts between two lines of one element in one sample by 0.30 eV on average, or 11% of their mean size (HSE06 by 0.31 eV and PBEsol by 0.29 eV), and by 1.1 at most, and had the right sign in 14 of the 14 of 0.2 eV or more. It missed 4 distances between lines of unlike elements by 0.34 eV on average, or 0.16% (HSE06 by 0.26 eV and PBEsol by 0.53 eV), and by 0.5 at most. That met our own marks. It had no case like this one, with such a species on this sort of substrate, so these values' errors may be larger. A transition metal's own line in a compound is less sure: r²SCAN missed 6 measured shifts of Ti, Cr, Fe and Co between gases by 0.45 eV on average, or 18% (HSE06 by 0.30 eV). The scale of Mo and Hf is set in a metallic crystal, and carries over to other materials less well. On such scales r²SCAN's binding energies of gases were off from measurements by -0.1 to +0.1 eV for Sn, -1.2 to -0.3 eV for Ti, -1.1 to -0.3 eV for Cr, +0.3 to +0.4 eV for Fe and +0.2 to +0.9 eV for Co (at most 0.3%), and no other element was tested. A distance between such a line and another element's has that error too, and shifts between like compounds should be surer. On the molecules by which we chose the PAW files, r²SCAN's shifts differed on average from those of all-electron PySCF, whose whole core relaxes, by 0.17 eV for Mo (3%; 4 molecules; 0.04 eV in the final-state part alone), 0.03 eV for O (2%; 8 molecules; 0.05 eV in the final-state part alone) and 0.04 eV for Hf (2%; 3 molecules; 0.25 eV in the final-state part alone). In tests on a few insulators and semiconductors, a line moved by 0.03 eV on average and 0.16 at most with the holes twice as far apart, at the same coverage (21 holes, in PBEsol); by 0.03 eV on average and 0.10 at most with a thicker slab (9 holes, in PBEsol); by 0.01 eV on average and 0.08 at most with a finer k-mesh (15 holes, in PBEsol); by 0.03 eV on average and 0.13 at most with a cutoff of 600 eV and exact projectors (9 holes, in r²SCAN). Between our thin slabs of one compound, the distance of the substrate's own lines from each other varies by up to about 0.4 eV (0.7 in SrTiO₃). No shift of a surface species from a free molecule was checked against measurements, and such a one also has the error of the face's vacuum level. The lines are for this coverage, and include the field of the species in the other cells. In three PBEsol tests outside metals, a quarter of the coverage moved a line by 0.14 to 0.37 eV, or 14 to 27% of the species' change to the vacuum level. A line also depends on its structure: bonds 0.02 Å shorter moved one molecule's Hf 4f by 0.22 eV.", "substrate": {"about": "Its own lines are of a hole on one atom near the clean slab's middle, which is only 5 Å under its outermost atoms, moved by their initial-state shifts to the mean of that element's atoms there.", "binding_energy_eV": {"Hf 4f7/2": {"r²SCAN": 21.39, "HSE06": 21.39, "PBEsol": 21.0}, "O 1s": {"r²SCAN": 535.3, "HSE06": 535.31, "PBEsol": 535.4}}, "standard_deviation_of_those_atoms'_levels_in_r²SCAN_eV": {"Hf": 0.03, "O": 0.16}, "electronic_permittivity_in_the_slab's_middle_in_r²SCAN": 4.3, "change_of_the_vacuum_level_from_the_clean_face's_in_r²SCAN_eV": 0.62}, "lines": [{"line": "Mo 3d5/2", "atom": "Mo1", "which_is": "Mo in MoO2, bonded to 2 O, and to 3 O of the surface", "atoms_like_it_with_itself": 1, "bond_lengths_ang": {"O": [1.68, 1.79], "surface O": [1.92, 1.95, 2.0]}, "height_over_the_clean_face's_outermost_heavy_atom_ang": 0.7, "doubt": "Its energy was slow to settle, probably as electrons drifted into a level that the hole pulls down. So every functional's value may include some or all of that transfer, and a measured line may be split, or lie higher. The functionals differ by over 1 eV, which is far more than usual.", "binding_energy_eV": {"r²SCAN": 237.46, "HSE06": 238.29, "PBEsol": 236.94}, "shifts": [{"from": "free MoO2Cl2's Mo bonded to 2 O and 2 Cl", "eV": {"r²SCAN": -2.16, "HSE06": -1.98, "PBEsol": -2.2}, "initial-state_part_in_r²SCAN_eV": -0.52, "final-state_part_in_r²SCAN_eV": -1.64}], "in_r²SCAN": {"bader_charge_without_and_with_the_hole_e": [2.69, 2.4], "species'_gain_of_bader_electrons_with_the_hole": 0.76, "correction_for_the_hole's_images_already_included_eV": 3.14}}, {"line": "O 1s", "atom": "O2", "which_is": "O in MoO2, bonded to Mo, and to Hf of the surface", "atoms_like_it_with_itself": 1, "bond_lengths_ang": {"Mo": [1.79], "surface Hf": [2.17]}, "height_over_the_clean_face's_outermost_heavy_atom_ang": 0.7, "binding_energy_eV": {"r²SCAN": 535.61, "HSE06": 535.68, "PBEsol": 535.72}, "shifts": [{"from": "the substrate's own line", "eV": {"r²SCAN": 0.31, "HSE06": 0.37, "PBEsol": 0.31}, "initial-state_part_in_r²SCAN_eV": 0.51, "final-state_part_in_r²SCAN_eV": -0.2}, {"from": "free MoO2Cl2's O bonded to Mo", "eV": {"r²SCAN": -2.78, "HSE06": -2.77, "PBEsol": -2.75}, "initial-state_part_in_r²SCAN_eV": -1.41, "final-state_part_in_r²SCAN_eV": -1.37}], "in_r²SCAN": {"bader_charge_without_and_with_the_hole_e": [-1.01, -0.66], "species'_gain_of_bader_electrons_with_the_hole": 0.46, "correction_for_the_hole's_images_already_included_eV": 3.15}}, {"line": "O 1s", "atom": "O3", "which_is": "O in MoO2, bonded to Mo", "atoms_like_it_with_itself": 1, "bond_lengths_ang": {"Mo": [1.68]}, "height_over_the_clean_face's_outermost_heavy_atom_ang": 2.3, "binding_energy_eV": {"r²SCAN": 535.78, "HSE06": 535.91, "PBEsol": 535.82}, "shifts": [{"from": "the substrate's own line", "eV": {"r²SCAN": 0.48, "HSE06": 0.6, "PBEsol": 0.42}, "initial-state_part_in_r²SCAN_eV": 0.74, "final-state_part_in_r²SCAN_eV": -0.26}, {"from": "free MoO2Cl2's O bonded to Mo", "eV": {"r²SCAN": -2.61, "HSE06": -2.53, "PBEsol": -2.64}, "initial-state_part_in_r²SCAN_eV": -1.18, "final-state_part_in_r²SCAN_eV": -1.43}], "in_r²SCAN": {"bader_charge_without_and_with_the_hole_e": [-0.8, -0.5], "species'_gain_of_bader_electrons_with_the_hole": 0.51, "correction_for_the_hole's_images_already_included_eV": 3.21}}, {"line": "Hf 4f7/2", "atom": "Hf4", "which_is": "surface Hf bonded to 6 O, and to O of the species", "atoms_like_it_with_itself": 1, "bond_lengths_ang": {"O": [1.97, 2.11, 2.15, 2.15, 2.23, 2.29], "species O": [2.17]}, "height_over_the_clean_face's_outermost_heavy_atom_ang": -1.0, "binding_energy_eV": {"r²SCAN": 21.36, "HSE06": 21.37, "PBEsol": 20.99}, "shifts": [{"from": "the substrate's own line", "eV": {"r²SCAN": -0.03, "HSE06": -0.02, "PBEsol": -0.01}, "initial-state_part_in_r²SCAN_eV": -0.2, "final-state_part_in_r²SCAN_eV": 0.17}], "in_r²SCAN": {"bader_charge_without_and_with_the_hole_e": [2.64, 2.79], "correction_for_the_hole's_images_already_included_eV": 2.97}}, {"line": "O 1s", "atom": "O5", "which_is": "surface O bonded to 2 Hf, and to Mo of the species", "atoms_like_it_with_itself": 2, "bond_lengths_ang": {"Hf": [2.05, 2.14], "species Mo": [2.0]}, "height_over_the_clean_face's_outermost_heavy_atom_ang": -0.1, "binding_energy_eV": {"r²SCAN": 535.31, "HSE06": 535.38, "PBEsol": 535.43}, "shifts": [{"from": "the substrate's own line", "eV": {"r²SCAN": 0.01, "HSE06": 0.07, "PBEsol": 0.02}, "initial-state_part_in_r²SCAN_eV": 0.0, "final-state_part_in_r²SCAN_eV": 0.01}], "in_r²SCAN": {"bader_charge_without_and_with_the_hole_e": [-1.21, -0.77], "range_of_the_like_atoms'_initial-state_shifts_from_this_one_eV": [0.0, 0.26], "correction_for_the_hole's_images_already_included_eV": 3.05}}, {"line": "O 1s", "atom": "O6", "which_is": "surface O bonded to 2 Hf, and to Mo of the species", "atoms_like_it_with_itself": 1, "bond_lengths_ang": {"Hf": [2.16, 2.19], "species Mo": [1.92]}, "height_over_the_clean_face's_outermost_heavy_atom_ang": -0.1, "binding_energy_eV": {"r²SCAN": 536.27, "HSE06": 536.34, "PBEsol": 536.34}, "shifts": [{"from": "the substrate's own line", "eV": {"r²SCAN": 0.97, "HSE06": 1.03, "PBEsol": 0.94}, "initial-state_part_in_r²SCAN_eV": 0.93, "final-state_part_in_r²SCAN_eV": 0.04}], "in_r²SCAN": {"bader_charge_without_and_with_the_hole_e": [-1.22, -0.76], "correction_for_the_hole's_images_already_included_eV": 3.07}}], "agreement_of_the_functionals": {"shifts_whose_sign_they_agree_on": 6, "shifts_whose_sign_they_disagree_on": 0, "other_shifts_within_0.1_eV_of_zero_in_one_or_more": 2, "their_mean_span": "0.10 eV, or 8% of the shifts' mean size"}, "clean_face's_top_atoms'_binding_energies_in_r²SCAN_eV": ["O bonded to H and 2 Hf, 0.0 Å deep: 536.45", "Hf bonded to 6 O, 1.2 Å deep: 21.38", "Hf bonded to 7 O, 1.5 Å deep: 21.54", "O bonded to 2 Hf, 0.3 Å deep: 534.67", "O bonded to 3 Hf, 1.7 Å deep: 535.20", "O bonded to 4 Hf, 2.8 Å deep: 535.68", "O bonded to H and 2 Hf, 0.7 Å deep: 536.60"], "structure": {"about": "In Å, with z along the outward normal. The atoms with lines are numbered, and the rest of the species and the slab's nearest atoms follow.", "cell_ang": [[10.179, 0.0, 0.0], [0.0, 10.368, 0.0], [0.0, 0.0, 24.0]], "atoms": ["Mo1 0.00 0.00 0.00", "O2 -1.55 0.90 0.03", "O3 0.29 -0.40 1.61", "Hf4 -2.64 0.24 -1.73", "O5 1.42 -1.15 -0.81", "O6 1.12 1.33 -0.82", "O -0.97 -1.15 -1.23", "O -4.20 1.22 -1.03", "Hf 2.51 0.15 -1.97", "O -1.30 1.67 -2.52", "Hf 0.41 -2.46 -2.18", "O -3.16 -1.23 -3.20", "O -3.60 -1.35 -0.64", "Hf 0.37 2.83 -2.23", "H 2.18 3.24 -0.22", "O -3.64 1.29 -3.51", "O 1.67 3.81 -0.80", "O 1.97 -1.27 -3.31", "O 1.40 1.26 -3.48", "H -2.96 3.17 -0.15", "H 4.89 -0.08 -1.10", "H -3.06 -1.98 -0.15", "O 1.14 -3.91 -1.02", "O 4.28 -0.76 -1.50", "O -6.54 1.81 -2.44", "Hf -4.72 2.76 -2.18", "Hf -4.65 -2.44 -2.17", "Hf -2.08 2.36 -4.44", "O -3.40 3.75 -0.78", "Hf -4.27 -0.24 -4.85"]}, "run_times": ["the ground state of a slab in VASP, in PBEsol and then r²SCAN and then HSE06, with its answer to a field (121 atoms): 2,862 s on 16 vCPUs (AMD EPYC).", "a core hole of a slab in VASP, in PBEsol and then r²SCAN and then HSE06, 6 runs (121 atoms): 1,070 to 1,689 s each on 16 vCPUs (AMD EPYC, Intel Xeon)."]}